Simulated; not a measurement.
{"formula": "Ag2NiPdO4", "space_group": "P2/m", "property": "lattice thermal conductivity", "of": {"temperature_K": 600}, "method": {"name": "the phonons' Boltzmann equation with three-phonon, four-phonon and isotope scattering but none by electrons or spins, and wave-like tunnelling between branches, on forces from r²SCAN+U", "program": "The DFT code, phono3py 4.13 and FourPhonon 1.3, with our own scripts for the force constants", "known_error": "In our test of r²SCAN near 300 K on 44 crystals that are bonded in three dimensions, it lay typically 13% above single crystals' measured values and 50% above polycrystals', and one in ten was off by a factor of 2. None of those was a metal or a magnet, or held hydrogen."}, "notes": ["Ni and Pd are ordered here on sites with like surroundings, over which a real sample may mix them at random. The conductivity is the ordered model's. Scattering by disorder is left out, so the disordered alloy's may be several times lower, above all where it mixes unlike masses.", "The conductivity is a mean over directions, for the perfect lattice as it is at 0 K, whether or not that survives to this temperature.", "The force constants were fitted to the forces in 86 randomly displaced supercells, without the long-range forces of Born charges, which need a gap.", "The forces are those of the antiferromagnetic state that was calculated, at 0 K. Heat that the spins carry is left out, and so is their scattering of phonons. That scattering would lower the lattice's part, above all where the spins are disordered.", "The strongest bonds set the cubic forces' share, which says little of a loosely held atom.", "The carriers' medians are weighted by the heat that each mode carries, and that of the free path needn't be the product of the other two. These medians follow whichever modes still carry the heat, so more scattering can raise them.", "Branches are counted from the lowest at each wavevector.", "The phonons' mesh has 1,377 wavevectors, and a listed mode's share of the heat is that of all its equivalent wavevectors together. The modes nearest Γ also stand for the longer waves that the mesh misses, so their shares, and those of the lowest frequencies, depend on the mesh. The four-phonon rates are sampled at random, so the lifetime and share of a mode that is scattered mostly that way can be far off.", "Tunnelling between branches is in the conductivity, and is left out of the shares of the heat and of the medians.", "An element's sites are numbered in the order in which the structure lists them.", "The heat capacity and the diffusivity too are the vibrations' alone.", "The supercells' electrons are smeared by 0.2 eV, which weakens any anomaly that comes from the Fermi surface.", "Wavevectors q are in the reciprocal axes of the conventional cell.", "The remaining notes are on the crystal's structure and ground state.", "r²SCAN+U can choose the wrong magnetic order, or give one to a crystal that really has none."], "caution": "Some of these results are doubtful; see the notes after them.", "structure": {"cell": {"a": 5.28, "b": 3.045, "c": 6.454, "beta": 106.17}, "sites": [["Ag", "1a", 0, 0, 0], ["Ag", "1e", 0.5, 0.5, 0], ["Ni", "1f", 0, 0.5, 0.5], ["Pd", "1g", 0.5, 0, 0.5], ["O", "2m", 0.1158, 0, 0.3347], ["O", "2n", 0.3975, 0.5, 0.664]], "relaxed_in": "r²SCAN+U (U = 2.4 eV on Ni)", "starting_structure": "a calculated one, made by putting other elements into a structure from the Materials Project or the Crystallography Open Database and relaxing it with the learned potential PET-OMat"}, "values": {"conductivity_W_per_m_K": 9.5, "conductivity_by_axis_W_per_m_K": {"a": 6.7, "b": 11, "c": 11}, "principal_conductivities_W_per_m_K": [6.7, 11, 11], "isotopically_pure_conductivity_W_per_m_K": 9.6, "conductivity_in_100_nm_grains_W_per_m_K": 6.8, "conductivity_by_axis_within_one_100_nm_grain_W_per_m_K": {"a": 5.4, "b": 8.3, "c": 6.6}, "frequency_below_which_heat_is_carried_in_100_nm_grains_cm-1": {"50%": 132, "90%": 252}, "percent_of_heat_by_the_lowest_three_branches_in_100_nm_grains": 32, "lattice_thermal_diffusivity_mm2_per_s": 3.0, "isochoric_heat_capacity_MJ_per_m3_K": 3.12, "heat_carriers": {"median_free_path_nm": 16, "median_speed_km_per_s": 3.0, "median_lifetime_ps": 5.0, "percent_of_heat_capacity_that_carries_half_the_heat": 2.4}, "frequency_below_which_heat_is_carried_cm-1": {"50%": 101, "90%": 230}, "percent_of_heat_by_frequency_cm-1": {"0 to 50": 38, "50 to 100": 12, "100 to 150": 21, "150 to 200": 14, "200 to 250": 8, "250 to 300": 3, "over 300": 5}, "percent_of_heat_by_branch": {"1": 25, "2": 15, "3": 8, "4": 1, "5": 6, "6": 8, "7 to 24": 37}, "modes_that_carry_the_most_heat": [{"branch": 1, "at": "q = (1/9, 1/17, 0)", "equivalent_wavevectors": 4, "frequency_cm-1": 19, "speed_km_per_s": 4.2, "lifetime_ps": 87, "percent_of_heat": 3.3}, {"branch": 1, "at": "q = (1/9, 0, 0)", "equivalent_wavevectors": 2, "frequency_cm-1": 15, "speed_km_per_s": 4.8, "lifetime_ps": 100, "percent_of_heat": 3.3}, {"branch": 1, "at": "q = (0, 1/17, 0)", "equivalent_wavevectors": 2, "frequency_cm-1": 10, "speed_km_per_s": 1.6, "lifetime_ps": 680, "percent_of_heat": 2.2}, {"branch": 3, "at": "q = (0, 0, 1/9)", "equivalent_wavevectors": 2, "frequency_cm-1": 43, "speed_km_per_s": 7.1, "lifetime_ps": 41, "percent_of_heat": 2.2}, {"branch": 2, "at": "q = (0, 0, 1/9)", "equivalent_wavevectors": 2, "frequency_cm-1": 8, "speed_km_per_s": 1.4, "lifetime_ps": 620, "percent_of_heat": 1.3}, {"branch": 3, "at": "q = (0, 1/17, 1/9)", "equivalent_wavevectors": 4, "frequency_cm-1": 47, "speed_km_per_s": 6.0, "lifetime_ps": 16, "percent_of_heat": 1.2}, {"branch": 1, "at": "q = (0, 0, 1/9)", "equivalent_wavevectors": 2, "frequency_cm-1": 8, "speed_km_per_s": 1.4, "lifetime_ps": 520, "percent_of_heat": 1.1}, {"branch": 2, "at": "q = (0, 1/17, 1/9)", "equivalent_wavevectors": 4, "frequency_cm-1": 29, "speed_km_per_s": 3.3, "lifetime_ps": 44, "percent_of_heat": 1.0}], "heat_capacity_weighted_anharmonic_linewidth_percent_of_frequency": 2.4, "that_linewidth_without_four_phonon_scattering_percent": 1.2, "cubic_forces_at_classical_thermal_displacements_percent_of_harmonic": 22, "four_phonon_percent_of_heat_carrying_phonons_scattering": 23, "tunnelling_percent_of_conductivity": 3}, "ground_state": {"method": "r²SCAN+U", "program": "dft", "energy_above_hull_meV_per_atom": 0, "magnetic_order": "antiferromagnetic"}, "notes_on_the_results": {"notes": ["The direction of the lowest principal value lies 1° from a.", "In r²SCAN+U the crystal has no gap, or one of under 0.1 eV. Heat that electrons carry, which is most of a good metal's, is left out, and so is their scattering of phonons. In our test, InAs, InSb and black phosphorus, whose calculated gaps are under 0.1 eV, came within 13% of their measured conductivities. Cu, TiC and θ-TaN came within 15% of the lattice's part in published calculations that have that scattering, but W was 4 times as high. Al was about 2 to 3.5 times as high as published even without it. TiN, HfN, TaC and NbC, which were checked for their high values, were 4 to 9 times as high as published lattice parts.", "The conductivity would be 75% higher without four-phonon scattering, and 1% lower in the relaxation-time approximation. The rise without four-phonon scattering is more than those collisions' share suggests, partly since it rests on modes with little other scattering, which are sampled coarsely.", "Our own correction for the longest sound waves, which phono3py's mesh samples poorly, gives 8% of the conductivity.", "The grains' walls are taken to scatter every phonon. The conductivity in grains includes 0.24 W/(m K) of tunnelling, which was calculated again with the walls' scattering added to the modes' widths. The values by axis within one grain include tunnelling.", "By the fitted force constants, the lowest optical mode at Γ is 78 cm⁻¹, moving the atoms mostly along b, with 95% of its kinetic energy on Ag (68% on Ag2 and 28% on Ag1); and the lowest mode of the waves that double the cell, at q = (0, 0, 1/2), is 33 cm⁻¹, moving the atoms mostly along b, with 46% of its kinetic energy on Pd, 27% on Ni and 27% on O (14% on O1 and 13% on O2). Under 40 cm⁻¹ the fit can be off by tens of cm⁻¹, and can hide a weak instability. A mode can be low because its atoms are heavy, so these shares needn't show which atom is held most loosely.", "A separate calculation of its harmonic spectrum, by frozen waves, found no imaginary mode at its own wavevectors.", "The remaining notes are on the crystal's structure and ground state.", "The crystal comes out as a metal with its U, which suits insulators: a U favours moments, and an order of charges or orbitals that would open a gap can be missed."]}, "run_times": {"this_property": ["Drawing of randomly displaced supercells: 2 s on 4 vCPUs (AMD EPYC).", "r²SCAN+U single point, 90 runs (spin-polarised): from 45 s (48 atoms, 32 k-points) to 6.6 min (80 atoms, 60 k-points) on 16 vCPUs (AMD EPYC), summing to 3.2 h.", "phono3py and FourPhonon, phonon Boltzmann transport with three-phonon scattering and randomly sampled four-phonon processes, after a fit of force constants to given forces (8 atoms, 1,377 three-phonon q-points): 7.2 min on 16 vCPUs (AMD EPYC).", "Together these used 53 vCPU-hours."]}}